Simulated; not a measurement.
{"formula": "Ba2SrLaO4", "space_group": "P2/m", "property": "electric field gradients and quadrupole couplings", "method": {"name": "r²SCAN", "program": "dft", "known_error": "In our tests on 74 crystals, 83 quadrupole couplings of various elements lay typically 10% from the measured ones, and within 25% four times in five, though small ones can be far off."}, "notes": ["The gradients are for atoms at rest. Vzz is the tensor's principal value of largest size. A coupling is the size of eQVzz/h, for the isotope's tabulated quadrupole moment Q (Stone, IAEA, INDC(NDS)-0833, 2021). A site's number counts its element's sites in the structure's order."], "caution": "Some of these results are doubtful; see the notes after them.", "structure": {"cell": {"a": 6.453, "b": 3.745, "c": 6.625, "beta": 108.87}, "sites": [["Ba", "1a", 0, 0, 0], ["Ba", "1e", 0.5, 0.5, 0], ["Sr", "1f", 0, 0.5, 0.5], ["La", "1g", 0.5, 0, 0.5], ["O", "2m", 0.2507, 0, 0.7188], ["O", "2n", 0.2703, 0.5, 0.2861]], "relaxed_in": "r²SCAN", "starting_structure": "a calculated one from the Alexandria database"}, "values": {"sites": {"Ba1": {"Vzz_1e21_V_per_m2": -9.81, "asymmetry": 0.23, "isotope": "137Ba", "quadrupole_coupling_size_MHz": 56.0, "highest_NQR_line_MHz": 28.3}, "Ba2": {"Vzz_1e21_V_per_m2": -13.1, "asymmetry": 0.35, "isotope": "137Ba", "quadrupole_coupling_size_MHz": 74.5, "highest_NQR_line_MHz": 38.0}, "Sr": {"Vzz_1e21_V_per_m2": 4.52, "asymmetry": 0.3, "isotope": "87Sr", "quadrupole_coupling_size_MHz": 33.3, "highest_NQR_line_MHz": 5.51}, "La": {"Vzz_1e21_V_per_m2": 9.38, "asymmetry": 0.04, "Vzz_axis": "at 73° to its shortest bond (to O)", "isotope": "139La", "quadrupole_coupling_size_MHz": 46.7, "highest_NQR_line_MHz": 10.0}, "O1": {"Vzz_1e21_V_per_m2": -0.28, "asymmetry": 0.33, "isotope": "17O", "quadrupole_coupling_size_MHz": 0.172, "highest_NQR_line_MHz": 0.05}, "O2": {"Vzz_1e21_V_per_m2": 0.16, "asymmetry": 0.73, "isotope": "17O", "quadrupole_coupling_size_MHz": 0.096, "highest_NQR_line_MHz": 0.027}}}, "ground_state": {"method": "r²SCAN", "program": "dft", "energy_above_hull_meV_per_atom": 41, "magnetic_order": "none"}, "notes_on_the_results": {"notes": ["At Ba1, Ba2, Sr, O1 and O2, a coarser mesh of k-points may change the gradient by up to a quarter, or by 0.04 × 10²¹ V/m² where it is small."]}, "run_times": {"this_property": ["r²SCAN single point with electric field gradients, 2 runs (8 atoms): 35 s (1,260 k-points) and 42 s (2,640 k-points) on 16 vCPUs (Intel Xeon)."]}}